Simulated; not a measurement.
{"formula": "Ca2GaSn2", "space_group": "C2/m", "property": "plasma frequency and Fermi velocity", "method": {"name": "r²SCAN", "program": "The DFT code and BoltzTraP2 26.3.1", "known_error": "In our tests on 28 metals, its plasma frequencies missed the measured ones by 13% in the median and were mostly too high, most of all in the magnets Fe and FeSn, at 1.7 and 2.6 times the measured."}, "notes": ["BoltzTraP2 interpolated the bands from 1639 irreducible k-points. The sums over the Fermi surface are at 300 K, without spin–orbit coupling. The plasma frequency is Drude's, unscreened. All electrons are taken to have one mean free path λ, which isn't calculated. Correlations that make electrons heavier are left out."], "structure": {"cell": {"a": 11.647, "b": 4.662, "c": 11.015, "beta": 115.47}, "sites": [["Ca", "4i", 0.005, 0, 0.1727], ["Ca", "4i", 0.1768, 0, 0.6083], ["Ga", "4i", 0.3097, 0, 0.161], ["Sn", "4i", 0.3429, 0, 0.9248], ["Sn", "4i", 0.459, 0, 0.61]], "relaxed_in": "r²SCAN", "starting_structure": "a calculated one from the Alexandria database"}, "values": {"plasma_frequency_eV": 2.33, "rms_fermi_velocity_1e5_m_per_s": 3.97, "resistivity_times_mean_free_path_1e-16_ohm_m2": 38.3, "lowest_plasma_frequency_eV": 2.27, "highest_plasma_frequency_eV": 2.38, "resistivity_times_mean_free_path_along_best_axis_1e-16_ohm_m2": 37.0, "resistivity_times_mean_free_path_along_worst_axis_1e-16_ohm_m2": 40.1}, "ground_state": {"method": "r²SCAN", "program": "dft", "energy_above_hull_meV_per_atom": 65, "magnetic_order": "none"}, "notes_on_the_results": {"notes": ["The plasma frequency is 2.38 eV at 7° from the normal to the bc plane, 2.33 at 7° from c and 2.27 along b, with a root mean square of 2.33. On their own k-mesh, these sums have 0.35 states per eV and atom at the Fermi level.", "The resistivity times λ is 37.0 × 10⁻¹⁶ Ω m² at 9° from the normal to the bc plane, 37.8 along b and 40.1 at 9° from c, with a harmonic mean of 38.3."]}, "run_times": {"this_property": ["r²SCAN single point with band energies, 7 runs (10 atoms, 200 k-points): from 13 s (bands at 82 k-points) to 54 s (bands at 1,639 k-points) on 16 vCPUs (AMD EPYC), summing to 3.4 min.", "BoltzTraP2, band interpolation and Boltzmann transport, 4 runs (10 atoms): from 2 s (4 bands, 82 irreducible k-points) to 11 s (5 bands, 1,639 irreducible k-points) on 4 vCPUs (AMD EPYC), summing to 20 s.", "Together these used 55 vCPU-minutes."]}}